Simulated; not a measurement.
{"formula": "CsHgAlF6", "space_group": "Imma", "property": "refractive index and optical absorption", "method": {"name": "r²SCAN by independent particles, moved to HSE06's gap, without excitons, local fields, phonons or spin–orbit coupling", "program": "dft", "known_error": "In our tests on 54 crystals with direct gaps over 1.2 eV, it missed the refractive index measured below the gap by 3% on average, while Abbe numbers were about a quarter too high, and absorption near the edge was often only half the measured."}, "notes": ["If p, d or f levels of Hg form a band edge, spin–orbit coupling mixes them, which can brighten a weak or forbidden transition, though not one that parity forbids, and can shrink the spread between polarisations.", "The onsets rest on HSE06's gap, which is too narrow in such halides, and leave out excitons, which lower a real edge and so take back part of that error. In our tests on five, that gap lay from 1.5 eV under the measured edge of absorption to 0.3 above it.", "The remaining notes are on the crystal's structure and ground state.", "The gap of a halide in r²SCAN is typically 25 to 35% too narrow, by our tests.", "With spin–orbit coupling a gap in r²SCAN is usually too narrow, so it needn't be nearer the real one than the gap without."], "caution": "Some of these results are doubtful; see the notes after them.", "structure": {"cell": {"a": 7.695, "b": 7.279, "c": 10.292}, "sites": [["Cs", "4e", 0, 0.25, 0.6497], ["Hg", "4c", 0.25, 0.25, 0.25], ["Al", "4a", 0, 0, 0], ["F", "4e", 0, 0.25, 0.3553], ["F", "4e", 0, 0.25, 1.0121], ["F", "16j", 0.165, -0.0092, 0.1237]], "relaxed_in": "r²SCAN", "starting_structure": "a guess, made by putting other elements into a known structure and scaling its cell"}, "values": {"refractive_index_at_long_wavelengths": 1.52, "electronic_permittivity": 2.32, "refractive_index_at_589_nm": 1.54, "refractive_index_at_589_nm_by_polarisation": {"along a": 1.55, "along b": 1.54, "along c": 1.53}, "birefringence_at_long_wavelengths": 0.019, "birefringence_at_589_nm": 0.022, "abbe_number": 60, "onset_of_direct_absorption_at_1_per_μm_eV": 5.64, "onset_above_band_gap_eV": 1.06, "onset_of_direct_absorption_at_10_per_μm_eV": 6.25, "direct_absorption_at_589_nm_per_μm": 0, "efficiency_of_an_ideal_solar_cell_0.5_μm_thick_by_direct_absorption_percent": 0.0}, "ground_state": {"method": "r²SCAN", "program": "dft", "energy_above_hull_meV_per_atom": 0, "magnetic_order": "none"}, "notes_on_the_results": {"notes": ["Every transition is moved up by 1.35 eV, which makes the least direct gap 4.58 eV, as in HSE06. That is also its band gap.", "The transition across r²SCAN's least direct gap, at Γ, is forbidden or nearly so: its Kane energy 2|p|²/m is under 0.01 eV. The first transition at that point whose mean Kane energy is 1 eV or more lies 1.56 eV higher.", "Direct absorption that is under 1 per μm, but can still matter in a thick piece, begins at the least direct gap of 4.58 eV.", "Some polarisation reaches 1 per μm at 5.54 eV, and at 5.86 eV all of them do, a spread of 0.32 eV. By axis, it is first reached at 5.54 eV along a, 5.86 eV along b and 5.78 eV along c.", "Up to 12 eV, the mean ε₂, smoothed by 0.1 eV, has peaks of 1.0 at 7.1 eV, 1.2 at 7.7 eV and 0.71 at 10.3 eV.", "Spin–orbit coupling, which is left out, narrows the least direct gap by 0.11 eV, and may move the onsets by as much.", "The remaining notes are on the crystal's structure and ground state.", "The crystal's relaxation moved far from the starting structure."]}, "run_times": {"this_property": ["HSE06 single point with band energies (18 atoms, 3×3×3 k-mesh, bands at 5 k-points): 22 s on 16 vCPUs (Intel Xeon).", "r²SCAN single point with independent-particle optics (18 atoms, 72 k-points, 36-point k-mesh for the optics, 134 bands, k·p interpolation between the k-points): 44 s on 4 vCPUs (AMD EPYC).", "r²SCAN single point with independent-particle optics (18 atoms, 72 k-points, 1 k-point for the optics, 30 empty bands): 13 s on 4 vCPUs (AMD EPYC).", "Together these used 9.7 vCPU-minutes."]}}